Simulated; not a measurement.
{"formula": "Cu2Ti3W(PO4)6", "space_group": "P1", "property": "relaxed structure and formation energy", "method": {"name": "r²SCAN+U (U = 1.4 eV on Ti and 3 eV on W)", "program": "dft", "known_error": "On oxides and halides with a U in our tests, it missed measured formation enthalpies by 0.03 eV per atom and volumes by 1% on average. Its competing phases and elements may have used any of our builds. Put on one zero, their energies agreed within 0.13 meV per atom in nine of ten, but about one magnetic run in fifty ended in another state."}, "notes": ["A learned potential took the relaxation's first steps, and DFT finished it. No distortion of lower symmetry was looked for, except any that an order of spins or orbitals brings, so the crystal may be unstable against one.", "The values with spin–orbit coupling rest on a further run, with no atom moved and the spins started along c. All the others leave it out.", "The hull is built from a list of measured and predicted phases of these elements, in the same method. Most of those were relaxed by a learned potential and then loosely by DFT, which in a few left the potential's cell as it was.", "The energies of the metals with a U, and of O₂, F₂ and Cl₂, each have a shift that is fitted to measured formation enthalpies.", "A label such as Cu1 counts that element's sites, in the structure's order.", "The formation energy is relative to fcc Cu, Ti's fitted energy, W's fitted energy, black P (measured enthalpies usually start from red P or else from white P, which lies higher) and O₂'s fitted energy.", "r²SCAN binds monovalent Cu in oxides too weakly against divalent Cu and the metal, by about 0.1 eV for each Cu atom in our test against measurement. So it makes Cu₂O unstable against CuO and Cu, though the real one is stable.", "The formation energy isn't corrected for spin–orbit coupling.", "The gap in r²SCAN+U may be too narrow, but a U on Mo or W can also open a gap in a crystal that is really a metal.", "The magnetic orders were compared without spin–orbit coupling, which is strong on W, and can change which is lowest.", "r²SCAN+U can choose the wrong magnetic order, or give one to a crystal that really has none.", "With a U, an order of the d orbitals can distort a crystal far more than it really does."], "caution": "Some of these results are doubtful; see the notes after them.", "structure": {"cell": {"a": 8.637, "b": 8.64, "c": 8.705, "alpha": 60.25, "beta": 60.41, "gamma": 60.25}, "sites": [["Cu", "1a", 0, 0, 0], ["Cu", "1a", 0.267, 0.7408, 0.517], ["Ti", "1a", 0.2103, 0.4517, 0.932], ["Ti", "1a", 0.4946, 0.7382, 0.0797], ["Ti", "1a", 0.9793, 0.2539, 0.5822], ["W", "1a", 0.7028, 0.9651, 0.4257], ["P", "1a", 0.1068, 0.6304, 0.2577], ["P", "1a", 0.3111, 0.1418, 0.756], ["P", "1a", 0.3791, 0.0686, 0.256], ["P", "1a", 0.5961, 0.5649, 0.7554], ["P", "1a", 0.8114, 0.3593, 0.2534], ["P", "1a", 0.8829, 0.8548, 0.7579], ["O", "1a", 0.0519, 0.4795, 0.4442], ["O", "1a", 0.0764, 0.6928, 0.7606], ["O", "1a", 0.1255, 0.1452, 0.7609], ["O", "1a", 0.1583, 0.5766, 0.0924], ["O", "1a", 0.2124, 0.1169, 0.4248], ["O", "1a", 0.2692, 0.329, 0.7692], ["O", "1a", 0.2689, 0.6677, 0.2451], ["O", "1a", 0.3514, 0.2185, 0.0723], ["O", "1a", 0.36, 0.9733, 0.9255], ["O", "1a", 0.3961, 0.8752, 0.2671], ["O", "1a", 0.4284, 0.5379, 0.7668], ["O", "1a", 0.466, 0.1267, 0.573], ["O", "1a", 0.5545, 0.6065, 0.9266], ["O", "1a", 0.5661, 0.0463, 0.2561], ["O", "1a", 0.6257, 0.5209, 0.2441], ["O", "1a", 0.6359, 0.7305, 0.5765], ["O", "1a", 0.7249, 0.8037, 0.9377], ["O", "1a", 0.7677, 0.385, 0.7478], ["O", "1a", 0.8024, 0.1811, 0.264], ["O", "1a", 0.8449, 0.3245, 0.427], ["O", "1a", 0.853, 0.8824, 0.5859], ["O", "1a", 0.9028, 0.0299, 0.7394], ["O", "1a", 0.937, 0.8202, 0.2422], ["O", "1a", 0.9754, 0.4061, 0.0777]], "relaxed_in": "r²SCAN+U (U = 1.4 eV on Ti and 3 eV on W)", "before_relaxation": {"source": "a calculated one from the Materials Project", "space_group": "R3", "cell": {"a": 8.699, "c": 21.323}, "sites": [["Cu", "3a", 0, 0, 0], ["Cu", "3a", 0, 0, 0.4957], ["Ti", "3a", 0, 0, 0.1375], ["Ti", "3a", 0, 0, 0.3537], ["Ti", "3a", 0, 0, 0.6378], ["W", "3a", 0, 0, 0.8539], ["P", "9b", 0.003, 0.7137, 0.2456], ["P", "9b", 0.0419, 0.3749, 0.4113], ["O", "9b", 0.006, 0.1899, 0.6865], ["O", "9b", 0.0066, 0.8158, 0.1861], ["O", "9b", 0.0225, 0.1881, 0.413], ["O", "9b", 0.0234, 0.8307, 0.9142], ["O", "9b", 0.1414, 0.4676, 0.4712], ["O", "9b", 0.1491, 0.6731, 0.9715], ["O", "9b", 0.1679, 0.478, 0.7438], ["O", "9b", 0.1685, 0.691, 0.2442]]}}, "values": {"formation_energy_eV_per_atom": -2.504, "energy_above_hull_meV_per_atom": 42, "band_gap_eV": 1.1, "gap_is_direct": false, "least_direct_gap_eV": 1.12, "density_g_per_cm3": 3.68, "volume_Å3_per_atom": 12.85, "magnetic_order": "ferromagnetic", "kind_of_order_is_decided_in_this_method": false, "net_moment_μB_per_formula_unit": 2.0, "band_gap_with_spin_orbit_eV": 1.09, "dimensions_of_bonding": 3, "is_polar": true, "nearest_neighbours_Å": {"P–O": 1.51, "Ti–O": 1.89, "Cu–O": 1.9, "W–O": 1.98}, "neighbours": {"Cu1 and Cu2": "5 O (2 at 1.90 to 1.93 and 3 at 2.56 to 2.77 Å, the nearest two 160 to 166° apart) [1 more O at 2.99 to 3.02 Å]", "Ti1, Ti2 and Ti3": "6 O at 1.89 to 2.08 Å [TiO₆ octahedron, uneven bonds, angles 82 to 95°]", "W": "6 O at 1.98 to 2.12 Å [WO₆ octahedron, angles 85 to 95°]", "P1, P2, P3, P4, P5 and P6": "4 O at 1.51 to 1.57 Å", "O1, O4, O6, O8, O13, O15, O17, O18, O20 and O24": "1 P at 1.52 to 1.53 Å and 1 Ti at 1.89 to 1.95 Å (P–O–Ti 144 to 166°)", "O2, O3 and O10": "1 P at 1.56 to 1.57 Å, 1 Cu at 1.90 to 1.93 Å and 1 Ti at 2.03 to 2.08 Å", "O5, O7, O9, O11 and O22": "1 P at 1.53 Å, 1 Ti at 1.94 to 1.96 Å (P–O–Ti 146 to 162°) and 1 Cu at 2.56 to 2.77 Å", "O12, O14, O16, O19 and O21": "1 P at 1.51 to 1.54 Å and 1 W at 1.98 to 2.03 Å (P–O–W 142 to 156°)", "O23": "1 P at 1.56 Å, 1 Cu at 1.90 Å and 1 W at 2.12 Å"}, "shortest_distances_of_other_pairs_Å": {"Cu–P": 2.84, "Cu–Ti": 3.17, "Cu–W": 3.27}, "lowest_mixture_of_other_formulas": [{"formula": "TiP2O7", "space_group": "P2_1/c", "share_of_atoms": 0.833, "formation_energy_eV_per_atom": -2.761, "structure_is_by_analogy": true}, {"formula": "WO3", "space_group": "P2_12_12_1", "share_of_atoms": 0.111, "formation_energy_eV_per_atom": -2.2, "structure_is_from": "the Materials Project"}, {"formula": "Cu", "share_of_atoms": 0.056}], "energy_above_that_mixture_meV_per_atom": 42}, "notes_on_the_results": {"notes": ["The crystal's relaxation moved far from the starting structure.", "The crystal's relaxation began in space group R3 with 36 atoms in the primitive cell, and didn't keep that symmetry.", "Through its 5 O, Cu1 shares edges with 1 Ti, 1 W and 1 P, and corners with 1 Ti and 3 P. Through its 5 O, Cu2 shares edges with 2 Ti and 1 P, and corners with 1 Ti and 3 P. Through its 6 O, Ti1 shares an edge with 1 Cu, and corners with 6 P. Through their 6 O, Ti2 and Ti3 each share an edge with 1 Cu, and corners with 1 Cu and 6 P. Through its 6 O, W shares an edge with 1 Cu, and corners with 6 P. Through their 4 O, P1 and P6 each share corners with 2 Cu, 3 Ti and 1 W. Through their 4 O, P2 and P3 each share an edge with 1 Cu, and corners with 3 Ti and 1 W. Through their 4 O, P4 and P5 each share corners with 1 Cu, 3 Ti and 1 W.", "No other structure of this formula was found to lie lower.", "The magnetic order is undecided, since the lowest states are too close to rank with confidence. The spins lie 8.6 Å or more apart and hardly couple, so they would be paramagnetic at all but the lowest temperatures.", "Occupations of the d shells' natural orbitals, out of 1 for each spin, with U = 1.4 eV on Ti and 3 eV on W: Ti3, 0.27, 0.26, 0.18, 0.17, 0.15 in both spins; Ti1, 0.27, 0.26, 0.18, 0.17, 0.15 in both spins; Ti2, 0.27, 0.26, 0.18, 0.17, 0.15 in both spins; W, majority 0.97 × 2, 0.32, 0.28, 0.23 and minority 0.29, 0.27, 0.18, 0.14, 0.13.", "The electrons with a U may settle in several states, and this is the lowest that a search found in this cell. The orbitals with a U have less symmetry than the starting structure, and the atoms were free to follow.", "The band gap is indirect, from the zone-boundary point k = (0, 0, 0.5) to a point near k = (0, 0.2, −0.13). Both edges of the gap belong to the majority spin. The least direct gap within one spin lies at a point near k = (0.01, 0.2, −0.18). Here k is in the reciprocal axes of the conventional cell."]}, "run_times": {"relaxation_and_ground_state": ["The learned potential PET-MAD, first guess at the structure, which DFT may not use (36 atoms): 27 s on 4 vCPUs (AMD EPYC).", "r²SCAN+U single point (36 atoms, 3×3×3 k-mesh, spin-polarised): 49 s on 16 vCPUs (AMD EPYC).", "r²SCAN+U search for the lowest filling of the orbitals, 3 runs (36 atoms, spin-polarised, light settings): from 86 s (8 k-points) to 11 min (9 k-points) on 4 vCPUs (AMD EPYC), summing to 20 min.", "r²SCAN+U single point, 21 runs: from 16 s (36 atoms, 3×3×3 k-mesh, light settings) to 2.3 min (36 atoms, 108 k-points, spin-polarised) on 16 vCPUs (AMD EPYC), summing to 18 min.", "r²SCAN+U relaxation, 2 runs (36 atoms, spin-polarised): 2.5 min (48 k-points, 8 steps) and 6.5 min (50 k-points, 23 steps) on 16 vCPUs (AMD EPYC).", "r²SCAN+U single point with band energies, 3 runs (36 atoms, spin-polarised): from 41 s (3×3×3 k-mesh, bands at 20 k-points) to 4.6 min (120 k-points, bands at 123 k-points) on 16 vCPUs, summing to 8.2 min.", "r²SCAN+U+SOC single point with band energies (36 atoms, 3×3×3 k-mesh, bands at 20 k-points): 2.2 min on 16 vCPUs (AMD EPYC).", "Together these used 11 vCPU-hours."]}}